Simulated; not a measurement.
{"formula": "Mn3TeS8", "space_group": "R-3m", "property": "magnetocrystalline anisotropy and orbital moments", "method": {"name": "r²SCAN with spin–orbit coupling, in the projected form, by second variation, summed by tetrahedra, without the spins' canting", "program": "dft", "known_error": "On 20 ferromagnetic metals in our tests, given their measured structures and orders, it had the measured easy direction for 16 and the anisotropy constant within a factor of two for 10, but another order can reverse its sign. r²SCAN has no unique form for spins that can tilt. On 60 random magnets with small cells, in the DFT code but with smearing, older PAW data and coarser k-meshes, the spin–orbit part in its multicollinear form, which we trust less, differed from the projected form's by a median of 21%, and had the other sign for 6."}, "notes": ["The anisotropy is for 0 K, and includes the dipolar energy. We haven't tested the orbital moments against measurements.", "An element's sites are numbered as they come in the structure.", "The remaining notes are on the crystal's structure and ground state.", "Without a U, r²SCAN+rVV10 can turn an insulating sulfide or selenide with moments into a metal, as r²SCAN did GaV₄S₈ in our tests, though most such metals had no gap in HSE06 either.", "r²SCAN+rVV10 can give a metal moments that are too large, or that the real one lacks, and can choose the wrong order."], "caution": "Some of these results are doubtful; see the notes after them.", "structure": {"cell": {"a": 6.928, "c": 17.266}, "sites": [["Mn", "9d", 0.5, 0, 0.5], ["Te", "3b", 0, 0, 0.5], ["S", "6c", 0, 0, 0.2423], ["S", "18h", 0.1536, 0.8464, 0.0872]], "relaxed_in": "r²SCAN+rVV10", "starting_structure": "a calculated one from the Alexandria database"}, "values": {"anisotropy_constant_MJ_per_m3": -0.049, "anisotropy_energy_meV_per_magnetic_atom": -0.025, "easy_plane_at_right_angles_to": "[0.01 −0.01 1]", "direction_is_clear_of_the_k_point_error": true, "field_that_turns_it_out_of_the_plane_T": 0.28, "spin_magnetisation_T": 0.44, "orbital_moments_μB": {"spins along [0.01 −0.01 1]": {"Mn": 0.004}, "spins along [110]": {"Mn": 0.003}}}, "ground_state": {"method": "r²SCAN+rVV10", "program": "dft", "energy_above_hull_meV_per_atom": 59, "magnetic_order": "ferromagnetic"}, "notes_on_the_results": {"notes": ["Spin–orbit coupling is added to the collinear state by second variation. In r²SCAN the spin moments within atomic spheres are Mn 3.12, S1 −0.12, S2 −0.10 μB.", "The spins lie in the plane at right angles to [0.01 −0.01 1]. Along [0.01 −0.01 1] they cost 0.0246 meV per magnetic atom more, so K = −0.049 MJ/m³, to within about 0.002 from the k-points and how they are summed.", "In meV per magnetic atom, the energy along [110] less that along [0.01 −0.01 1] is made of +0.0081 from spin–orbit coupling in second variation with smearing, +0.0005 from removing the smearing and −0.0332 from the dipolar fields between the atoms (without a sample's shape). Half the change in each element's spin–orbit energy is Mn +0.0503, Te −0.0569, S +0.0148. That splits what two elements cause together equally between them, and would add up to the first part if second order were exact.", "Orbital moments are means over a site's atoms, projected on orthogonalised (Löwdin) atomic orbitals, in second variation, and positive where parallel to the atom's spin.", "It counts as an easy plane, so no magnetic hardness is given.", "The elements' parts nearly cancel, so second variation may be far off a self-consistent result.", "The dipolar part is summed over the spin density of the run without spin–orbit coupling. It leaves out each atom's field on itself, taking an atom to be all the points that lie nearest to it. With touching spheres as the atoms, it would be −0.0324 meV per magnetic atom, in place of −0.0332.", "In its projected form, r²SCAN sees the spin density only along the direction that is being tested, so a tilt of the spins away from that direction has no exchange field. Symmetry lets the spins cant when they lie along some of these directions. The projected form leaves out the energy of that canting, which can exceed the whole anisotropy, and reverse its sign.", "The finest k-mesh has 1,512 points. The directions' energies are summed on it by tetrahedra, which have no smearing but converge more slowly with the k-mesh. The density, the spin and orbital moments and the elements' shares have a Gaussian smearing of 0.1 eV. The PAW data and the cutoff, of 528 eV, are the defaults of the DFT code.", "The remaining notes are on the crystal's structure and ground state.", "The crystal's relaxation began in space group C2/m with 12 atoms in the primitive cell, and ended within 0.03 Å of the higher symmetry of space group R-3m."]}, "run_times": {"this_property": ["r²SCAN single point (12 atoms, 189 k-points, spin-polarised): 34 s on 4 vCPUs (Intel Xeon).", "NumPy and SciPy, dipolar sum over the spin density: 7 s on 4 vCPUs (Intel Xeon).", "r²SCAN single point with force-theorem magnetic anisotropy, continued from the converged state (12 atoms, 189 k-points, 1,512-point k-mesh for the non-self-consistent bands, spin-polarised): 5.9 min on 4 vCPUs (Intel Xeon).", "Together these used 26 vCPU-minutes."]}}